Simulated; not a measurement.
{"formula": "Zr3CuS", "space_group": "Cmcm", "property": "optical response and colour of a metal", "method": {"name": "r²SCAN", "program": "dft", "known_error": "In our tests on 21 metals, its reflectance near 633 nm missed the measured one by 4 percentage points in the median, but by 19 to 28 in copper, TiN and AuAl₂, and in an earlier test by 38 in VN."}, "notes": ["The spectrum is that of independent particles, without local fields or spin–orbit coupling. The free electrons' damping isn't calculated, but taken as 0.1 eV. The transitions between bands are smeared by 0.1 eV, and their lifetimes, which would smooth peaks and dips, are left out.", "A reflectance is a flat surface's at normal incidence, and the colour is that of its mirror reflection in daylight. They and ε are means over polarisations. The film is free-standing and has that mean ε, and the sunlight is AM1.5G. The sphere is far smaller than the wavelength, and a value for a range is a mean over photon energy.", "r²SCAN puts the filled d bands of Cu too high, so any transitions from them begin too low, in a true metal by some tenths of an eV.", "The lowest plasmon is taken as the first energy at which ε₁ rises through zero with an ε₂ under 2, or under 5 if that zero is sharp. The strongest peak of energy loss can lie far higher. Over 8 eV ε₁ often grazes zero, so the plasmon can be many eV wide, and another zero could have counted. Its energy hasn't been tested against measurement."], "values": {"unscreened_plasma_energy_of_free_electrons_eV": 2.73, "least_unscreened_plasma_energy_over_polarisations_eV": 2.16, "polarisation_of_plasmon_and_onset": "along a", "lowest_plasmon_eV": 17.64, "interband_onset_eV": null, "reflectance_percent": {"450 nm": 46, "550 nm": 52, "633 nm": 53, "650 nm": 54}, "permittivity_at_633_nm": {"ε1": -0.55, "ε2": 19}, "interband_ε2": {"0.5 eV": 74, "0.75 eV": 31, "1 eV": 25, "1.25 eV": 27, "1.5 eV": 24, "2 eV": 18, "3 eV": 10, "5 eV": 7.5}, "plasmonic_quality_−ε1/ε2_at_633_nm": 0.03, "colour_CIELAB": {"L*": 77, "a*": 0, "b*": 6, "C*": 6}, "sunlight_absorbed_by_an_opaque_piece_percent": 45, "daylight_through_a_10_nm_film_percent": 27, "width_of_hyperbolic_range_eV": 0.0, "absorption_of_a_small_sphere_in_water_um2_per_um3": {"400 to 700 nm": 18, "700 to 1350 nm": 5.5}, "mean_interband_ε2_from_800_to_2500_nm": 31}, "structure": {"cell": {"a": 3.59, "b": 11.437, "c": 9.356}, "sites": [["Zr", "4c", 0, 0.0739, 0.25], ["Zr", "8f", 0, 0.3554, 0.0683], ["Cu", "4c", 0, 0.7498, 0.25], ["S", "4a", 0, 0, 0]], "relaxed_in": "r²SCAN", "starting_structure": "a calculated one from the Open Quantum Materials Database"}, "ground_state": {"method": "r²SCAN", "program": "dft", "energy_above_hull_meV_per_atom": 18, "magnetic_order": "none"}, "notes_on_the_results": {"notes": ["The free electrons' plasma energy is 2.73 eV (3.4 along a, 2.2 along b and 2.4 along c). The plasmon is given for light polarised along a, where the crystal conducts best. That polarisation's ε₁ first rises through zero at 1.30 eV, but with an ε₂ of 23 that is too damped to count as a plasmon. The lowest zero that is sharp, or has little loss, is the plasmon at 17.64 eV.", "For light polarised along a, the ε₂ of the transitions between bands is already over 1 at 0.3 eV, the lowest energy that is looked at, so no onset is given. A clear window, in which it stays under 1 just above the plasmon, is looked for only where the plasmon lies under 5 eV.", "At 633 nm, by axis, ε is 0.67 + 22i along a, −3.4 + 18i along b and 1.1 + 16i along c. Depending on the polarisation, it reflects 54% along a, 56% along b and 49% along c, a contrast of 7 points.", "The absorption of a small sphere of it in water has no strong, clear peak between 0.5 and 5 eV, but rises to 59 μm² per μm³ by 5 eV. The sphere's plasmon needs ε₁ near −3.5 and a small ε₂.", "From 3.72 eV to 6.33 eV, ε₁ is negative for one polarisation and positive for another, and that is the widest of several such stretches. But to count as hyperbolic it has to be larger in size than ε₂ in both, and no such range is 0.05 eV wide. Within that stretch it comes nearest at 4.92 eV, where ε is −3.1 + 7.9i along a, −0.54 + 7.2i along b and 2.1 + 7.3i along c."]}, "run_times": {"this_property": ["r²SCAN single point with independent-particle optics (10 atoms, 288 k-points, 86 empty bands, k·p interpolation between the k-points): 49 min on 4 vCPUs (AMD EPYC)."]}}